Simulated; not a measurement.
{"formula": "La2Ag3In4Al", "space_group": "P-4m2", "property": "orbital make-up of the electronic states", "method": {"name": "r²SCAN, with Löwdin's projections of the states", "program": "our DFT code", "known_error": "In our tests on 61 crystals, our DFT code and VASP agreed within 0.05 eV on a centre and 1 point on a share nine times in ten, but another choice of orbitals often changes a share by 10 to 60% of itself, and typically moves a centre by 0.1 eV, or by 0.3 for an early metal's d and 0.7 for a metal's p."}, "notes": ["Our DFT code projects the states on free atoms' orbitals, made orthogonal by Löwdin's method, and our own script averages over energy, so counts and shares are approximate.", "A shell's centre is the mean energy of the middle 80% of its filled states, over all its element's atoms, and its marks are the means around their 10% and 90% points. Its count includes its share of the bonds, so a formally empty shell has one too.", "Energies are from the Fermi level, and states are counted down to −12 eV, or −17 for La 5d, In 5s, In 5p and Al 3p. A shell may have gaps between its marks, so its centre is a mean and needn't be a level. Weight in a distant band can pull a mark far out, and the centre too.", "Densities of states are of both spins, and are converged to about 5%, except beside narrow peaks and in dips. Those at the Fermi level are averaged over about 0.1 eV, so beside a steep edge they take in its tail.", "The rest of the states lies in shells that aren't named, such as most elements' outer s, or in no orbital, as between the atoms. Most metals' empty p shells aren't projected on, so their neighbours' counts and shares take in part of that weight.", "The d shell of La is wide enough to take in part of the neighbours' states, so its weight in the filled states and at the Fermi level can be too high.", "The f shell of La is empty in the free atom, so its count is mixed in from other states, and its weight in the filled states and at the Fermi level depends much on the projection.", "These states are calculated without spin–orbit coupling, which would split In 5p."], "structure": {"cell": {"a": 4.545, "c": 11.754}, "sites": [["La", "2g", 0, 0.5, 0.2458], ["Ag", "1a", 0, 0, 0], ["Ag", "2g", 0, 0.5, 0.6386], ["In", "1c", 0.5, 0.5, 0.5], ["In", "1d", 0, 0, 0.5], ["In", "2g", 0, 0.5, 0.865], ["Al", "1b", 0.5, 0.5, 0]], "relaxed_in": "r²SCAN", "starting_structure": "a calculated one from the Alexandria database"}, "values": {"filled_shells": {"La 5d": {"electrons_per_atom": 2.1, "centre_eV": -1.85, "lower_mark_eV": -5.9, "upper_mark_eV": -0.2}, "La 4f": {"electrons_per_atom": 0.1, "centre_eV": -1.32, "lower_mark_eV": -4.6, "upper_mark_eV": -0.1}, "Ag 4d": {"electrons_per_atom": 9.7, "centre_eV": -5.18, "lower_mark_eV": -5.8, "upper_mark_eV": -4.4}, "In 5s": {"electrons_per_atom": 1.2, "centre_eV": -5.81, "lower_mark_eV": -8.1, "upper_mark_eV": -1.9}, "In 5p": {"electrons_per_atom": 2.3, "centre_eV": -2.46, "lower_mark_eV": -6.2, "upper_mark_eV": -0.4}, "Al 3p": {"electrons_per_atom": 2.2, "centre_eV": -3.09, "lower_mark_eV": -7.0, "upper_mark_eV": -0.7}}, "states_at_the_fermi_level_per_eV_per_atom": 0.44, "mean_states_per_eV_per_atom_in_ranges_from_the_fermi_level": {"−1.5 to 0 eV": 0.54, "−0.3 to 0 eV": 0.48, "0 to 0.3 eV": 0.4, "0 to 1.5 eV": 0.45}, "shares_at_the_fermi_level_percent": {"La 5d": 40, "In 5p": 36, "Ag 4d": 5, "La 4f": 4, "Al 3p": 4, "In 5s": 3, "the rest": 8}, "states_at_the_fermi_level_per_eV_per_atom_of_its_element": {"La 5d": 0.89, "La 4f": 0.097, "Ag 4d": 0.066, "In 5s": 0.032, "In 5p": 0.4, "Al 3p": 0.18}}, "ground_state": {"method": "r²SCAN", "program": "our DFT code", "energy_above_hull_meV_per_atom": 27, "magnetic_order": "none"}, "notes_on_the_results": {"notes": ["Within 1.5 eV of the Fermi level the density of states, per eV and atom and averaged over about 0.1 eV, is highest (1.70) at the upper end of that range. Within 1.5 eV of the Fermi level it is lowest (0.25) at +1.10 eV."]}, "run_times": {"this_property": ["Our DFT code, r²SCAN single point with density of states (10 atoms, 192 k-points, 1,350-point k-mesh for the density of states): 56 s on 16 vCPUs (Intel Xeon)."]}}